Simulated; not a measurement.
{"property": "capture of carriers at a defect's level", "host": "wurtzite ZnO", "formula": "ZnO", "space_group": "P6_3mc", "defect": "N on a site of O next to an interstitial H", "symbol": "N_O–H_i", "level": "(+3/+2)", "series": ["Capture at the levels of N_O–H_i in wurtzite ZnO", "Capture at the (+3/+2) level of N_O in wurtzite ZnO, alone and with a neighbouring defect", "Capture at the (+3/+2) level of H_i in wurtzite ZnO, alone and with a neighbouring defect"], "method": "Every value is calculated by DFT, and not measured, in our plane-wave PAW DFT code. Each is under its method's name: the screened hybrid HSE06; DD-r²SCAN, which is r²SCAN with a share of 1/ε∞ = 0.229 of unscreened exact exchange; the middle-range hybrid HISS; or plain r²SCAN, whose gap is too narrow. The cell has 140 sites, on r²SCAN's lattice, with one mean-value k-point and smooth cutoffs centred on 510 eV (HSE06 and HISS) and 540 eV (DD-r²SCAN and r²SCAN). Each charge's start came from a search of many sites, shapes and spins in r²SCAN and HSE06, on an earlier build. HSE06 relaxed those starts. To find two states that a downhill path joins, one charge's structure is then given the other charge and relaxed. Each method relaxed both states at those spins, and followed each along the line through the minima, with closed shells kept unpolarised. Lower electronic states were searched for at both minima's structures, and not at the other points. The points take a looser SCF tolerance than the default, which moved a test's energy by under 0.2 meV. Where the carrier leaves its orbital on the defect, the difference of the two curves is extended as a straight line. Levels have Kumagai and Oba's correction (Phys. Rev. B 89, 195205), and count from that method's own band edges. The ions beyond the cell are added, as a second vibration that a point charge displaces, to the relaxation energies, Huang–Rhys factors, light, barriers and cross-sections. Cross-sections follow Alkauskas, Yan and Van de Walle (Phys. Rev. B 90, 075202), on each method's anharmonic curves. All take HSE06's electron–phonon coupling with the bands within 26 meV of the edge, uncorrected for the cell's charge, and a point charge's Sommerfeld factor at HSE06's harmonic mean mass. That analysis is by our own code. There is no spin–orbit coupling, dispersion term, vibrational entropy or narrowing of the gap by vibrations.", "lab_check": {"result": "This kind missed most of the marks that were set before it was compared with measurements. Only its levels passed. The figures are HSE06's, mostly for Si, Ge and GaN, and no gate oxide or silicon nitride was checked.", "levels": "Passed in HSE06 and DD-r²SCAN, and missed in the other two. 55 of 57 were found, and missed by 0.13 eV on average (10% of the gap), and by up to 0.67. DD-r²SCAN's missed by 0.13, HISS's by 0.18 and r²SCAN's by 0.28. Differences within a host missed by 0.14 eV, which is 90% of their mean size, though those over 0.2 eV had the right sign in 93% of pairs. The only three in oxides (Ga₂O₃ and ZnO) were all about 0.4 eV too shallow (34 to 71% of their depth). HSE06's gaps of GaN and AlN are 8% too narrow, and the other hybrids' 5 to 16% too wide. Oxides' gaps may be further off.", "relaxation_energies": "Missed. 20 were too large by 0.17 eV on average (53% of the measured mean), as an offset and not a factor, and the other hybrids' were larger still. In GaN about 0.07 eV of that comes from how the measured ones are defined. Changes within a host were good to 28%, and those over 0.1 eV had the right sign in 96% of pairs. Ten phonon energies were 37% too low, largely as they leave out the ions beyond the cell.", "light": "Missed. All 16 energies were too low, by 0.45 eV on average (17%; DD-r²SCAN's missed by 12% and HISS's by 11%) and by up to 1.3 in ZnO, though changes over 0.2 eV within a host all had the right sign. Ten widths in GaN were within 11% on average, but their order was unreliable.", "cross_sections": "Missed badly. 30 of 44 got a value. The 16 that release under three times their relaxation energy were off by a median factor of 10, and by up to 10⁵. The other 14 were off by a median factor of about 6,000, and by up to 10¹⁰ or more, nearly all too low, as were all 7 at attractive centres.", "barriers": "Missed. The cross-sections' own had a value for only 11, which missed by 0.02 eV on average, or as much as their size. Of the 16 classical barriers on the curves, 8 were under 0.1 eV, and the rest were 0.12 to 2.3 eV. So a high barrier or a small cross-section here doesn't show that the real capture is slow."}, "known_error": "A random sample, of 69 levels of 25 defects, was repeated in HSE06 in a cell about twice as large, at one k-point. In gaps over 2 eV the levels moved by 0.3% of the gap on average, the relaxation energies by 1.5% of their mean and the barriers by 5% of theirs. In narrower gaps those were 1.3%, 7% and 27%, the last mostly in a few cases. Cross-sections typically moved under twofold, but at worst by over 10⁵ (in Ge). By the later, fuller set of those repeats, about one in nine distances between the minima, and one in seven Huang–Rhys factors, moved by 10% or more. Searching 26 crossings in all coordinates changed their barriers by about 20% of their mean, and lowered 5 by over 0.1 eV. In a small cell, VASP's HSE06 repeated 172 sums of the two relaxation energies to 0.3% of their mean in the wider gaps, and to 0.5% in the narrower. In one more it ended in another electronic state, and was 55% higher. A barrier that rests on an extended curve is rough. Searching 61 defects again, with three times the random moves, found a lower state at 7 of their 183 stable charges (4%).", "definitions": "Q is the mass-weighted distance along the straight line from the higher charge's minimum (x = 0) to the lower's (x = 1). A charge's relaxation energy is its energy at the other's structure above its own minimum. Its phonon energy is from the cell's curvature along Q about that minimum, and its Huang–Rhys factor counts the phonons in its relaxation. A barrier on the curves is the least classical energy at which the two states meet, with the carrier at its band's edge. Tunnelling or a crossing off the line can make a real activation energy far lower, and a repulsive centre's field adds to it. Marcus's is (released − λ)²/4λ, for the mean relaxation energy λ, where the two are within twofold. A capture is inverted if it releases more than the final charge's relaxation energy. Light's energies are vertical ones, between the level and that band's edge. They're given where they lie in the gap and both charges keep the carrier on the defect, and don't show that it glows. A width is at half height, for a Gaussian. It takes one vibration along the line for all those in the cell, and so is narrower than they would give wherever soft and stiff ones both take part. A cross-section is for direct capture by many phonons alone, into one final structure, and is the coefficient over √(3kT/m), with the density-of-states mass. It leaves out capture through excited or hydrogen-like states, other vibrations, Auger capture and light, so a real one can be far larger. The carrier is taken to be in its band, though many oxides trap holes by themselves. A host's atom between the sites, with an empty site beside it, has sometimes just swung aside by about 1 Å, with its bonds whole. A small v is a vacancy.", "notes_with_values_in_HSE06_unless_they_name_another_method": ["Some of these results are doubtful; see the notes after them."], "band_gap_eV": {"HSE06": 2.54, "DD-r²SCAN": 3.35, "HISS": 3.46, "r²SCAN": 1.26}, "level_above_valence_band_eV": {"HSE06": 0.3, "DD-r²SCAN": 0.74, "HISS": 0.73, "r²SCAN": -0.5}, "distance_between_the_minima_u½Å": {"HSE06": 3.11, "DD-r²SCAN": 3.15, "HISS": 3.14, "r²SCAN": 2.97}, "longest_move_of_an_atom_Å": {"HSE06": 0.2, "DD-r²SCAN": 0.2, "HISS": 0.2, "r²SCAN": 0.2}, "part_of_each_relaxation_energy_from_ions_beyond_the_cell_eV": 0.21, "states": [{"charge": 3, "net_spin_μB": 1, "structure_in_HSE06": "One O lies between the sites, with 1 N at 1.32 Å, 1 H at 1.91 Å and 2 Zn at 2.04 to 2.22 Å. One H lies between the sites, with 1 N at 1.03 Å, 1 O at 1.91 Å and 1 Zn at 2.26 Å. One N lies 0.53 Å from a 4-fold site of O, with 1 H at 1.03 Å, 1 O at 1.32 Å and 2 Zn at 2.16 Å. A 4-fold site of O is empty, 1.41 Å from the O, 3.24 Å from the H and 2.73 Å from the N.", "relaxation_is_a_rough_one_from_an_extended_curve_in": "r²SCAN", "relaxation_energy_eV": {"HSE06": 1.1, "DD-r²SCAN": 1.2, "HISS": 1.31, "r²SCAN": 0.76}, "phonon_energy_meV": {"HSE06": 30, "DD-r²SCAN": 31, "HISS": 32, "r²SCAN": 26}, "Huang_Rhys_factor": {"HSE06": 32.0, "DD-r²SCAN": 35.0, "HISS": 37.0, "r²SCAN": 24.0}}, {"charge": 2, "net_spin_μB": 0, "structure_in_HSE06": "One O lies between the sites, with 1 N at 1.48 Å, 2 Zn at 1.91 to 2.01 Å and 1 H at 2.01 Å. One H lies between the sites, with 1 N at 1.02 Å, 1 O at 2.01 Å and 2 Zn at 2.15 to 2.37 Å. One N lies 0.57 Å from a 4-fold site of O, with 1 H at 1.02 Å, 1 O at 1.48 Å and 2 Zn at 2.00 Å. A 4-fold site of O is empty, 1.23 Å from the O, 3.14 Å from the H and 2.71 Å from the N.", "relaxation_energy_eV": {"HSE06": 1.34, "DD-r²SCAN": 1.41, "HISS": 1.48, "r²SCAN": 1.08}, "phonon_energy_meV": {"HSE06": 32, "DD-r²SCAN": 32, "HISS": 34, "r²SCAN": 29}, "Huang_Rhys_factor": {"HSE06": 39.0, "DD-r²SCAN": 40.0, "HISS": 41.0, "r²SCAN": 33.0}}], "electron_capture": {"reaction": "N_O–H_i(+3) + e⁻ → N_O–H_i(+2)", "centre": "attractive", "energy_released_eV": {"HSE06": 2.24, "DD-r²SCAN": 2.61, "HISS": 2.73, "r²SCAN": 1.76}, "barrier_rests_on_an_extended_curve_in": "DD-r²SCAN, HISS and r²SCAN", "Marcus's_barrier_eV": {"HSE06": 0.21, "DD-r²SCAN": 0.33, "HISS": 0.32, "r²SCAN": 0.19}, "emitted_light_eV": {"HSE06": 0.9, "DD-r²SCAN": 1.2, "HISS": 1.25, "r²SCAN": 0.68}, "its_width_at_0_K_eV": {"HSE06": 0.53, "DD-r²SCAN": 0.54, "HISS": 0.56, "r²SCAN": 0.47}, "doubts_on_the_cross_section": "The coupling along the line is very weak, as it is where symmetry forbids it, so other vibrations, or a band just past the edge, may carry the capture. An attractive centre often captures much faster through its hydrogen-like states.", "direct_multiphonon_cross_section_at_300_K_cm²": {"HSE06": 9.7e-19, "DD-r²SCAN": 5.2e-20, "HISS": 4.6e-20, "r²SCAN": 3.6e-18}, "its_range_among_the_hybrids_in_decades": 1.3, "in_HSE06": {"coupling_eV_per_u½Å": 0.0005, "coupling_taken_at": "N_O–H_i(+2)", "Sommerfeld_factor_at_300_K": 27.0, "coefficient_at_300_K_cm³_per_s": 2.3e-11, "cross_section_cm²": {"150 K": 4.8e-19, "450 K": 1.8e-18}, "its_activation_energy_near_300_K_eV": 0.04}}, "hole_capture": {"reaction": "N_O–H_i(+2) + h⁺ → N_O–H_i(+3)", "centre": "repulsive", "energy_released_eV": {"HSE06": 0.3, "DD-r²SCAN": 0.74, "HISS": 0.73, "r²SCAN": -0.5}, "barrier_on_the_curves_eV": {"DD-r²SCAN": 0.06, "HISS": 0.08}, "Marcus's_barrier_eV": {"HSE06": 0.17, "DD-r²SCAN": 0.06, "HISS": 0.08, "r²SCAN": 0.55}, "absorbed_light_that_frees_the_carrier_eV": {"HSE06": 1.65, "DD-r²SCAN": 2.15, "HISS": 2.21, "r²SCAN": 0.58}, "doubts_on_the_cross_section": "A point charge overstates the repulsion of so heavy or weakly screened a carrier.", "direct_multiphonon_cross_section_at_300_K_cm²": {"HSE06": 8.2e-23, "DD-r²SCAN": 1.1e-20, "HISS": 4.7e-21, "r²SCAN": "under 1e-24"}, "its_range_among_the_hybrids_in_decades": 2.1, "in_HSE06": {"coupling_eV_per_u½Å": 0.023, "coupling_taken_at": "N_O–H_i(+3)", "Sommerfeld_factor_at_300_K": 7.1e-06, "coefficient_at_300_K_cm³_per_s": 7.4e-16, "cross_section_cm²": {"150 K": "under 1e-24", "450 K": 2.4e-21}, "its_activation_energy_near_300_K_eV": 0.24}}, "agreement_between_methods": {"the_level_lies": {"in the gap's lower half": "HSE06, DD-r²SCAN and HISS", "outside the gap": "r²SCAN"}, "the_lower_barrier_on_the_curves_is": {"neither, within 0.05 eV or both too high": "HSE06", "the hole's": "DD-r²SCAN and HISS", "the electron's": "r²SCAN"}, "the_electron's_capture_is": {"inverted": "HSE06, DD-r²SCAN, HISS and r²SCAN"}, "the_hole's_capture_is": {"not inverted": "HSE06, DD-r²SCAN, HISS and r²SCAN"}, "range_of_λ_among_the_hybrids_as_percent_of_its_mean": 13}, "atoms_in_HSE06": {"orbital_that_takes_the_carrier": "By Löwdin's projections at x = 0.5 and one k-point, which can make like atoms differ, it has 45% on N1 (mostly p) and 35% on O1 (mostly p), and 1% on the half of the atoms that is furthest from the defect.", "bonds_and_near_distances_that_change_most_Å_from_+3_to_+2": ["Zn4–O1 2.219 → 2.013", "Zn3–N1 2.162 → 1.997", "Zn2–N1 2.162 → 1.999", "O1–N1 1.319 → 1.477", "O1–Zn1 2.040 → 1.914", "Zn8–Zn1 2.743 → 2.804"], "columns": "atom | place at x = 0, in Å from the defect's middle | move to x = 1, in Å | moments at x = 0 and 1, in μB | Bader charges likewise", "nearest_atoms": ["H1 | -0.24 -0.14 -1.44 | 0.03 -0.01 0.09 | 0.02 0.00 | 0.33 0.29", "N1 | -0.68 -0.39 -0.54 | -0.02 -0.02 0.05 | 0.43 0.00 | -0.40 -0.72", "O1 | 0.08 0.05 0.44 | 0.05 0.02 0.19 | 0.39 0.00 | -0.67 -0.89", "Zn1 | 1.58 0.93 -0.63 | -0.10 -0.06 0.15 | 0.01 0.00 | 1.27 1.27", "Zn2 | -0.83 -2.54 -0.34 | 0.05 0.14 -0.01 | 0.04 0.00 | 1.30 1.28", "Zn3 | -2.60 0.57 -0.32 | 0.15 -0.03 -0.03 | 0.04 0.00 | 1.30 1.28", "Zn4 | -1.05 -0.61 2.23 | 0.07 0.04 -0.05 | 0.00 0.00 | 1.31 1.32", "Zn5 | -0.79 -0.45 -3.71 | 0.00 0.00 0.09 | 0.00 0.00 | 1.27 1.28", "Zn6 | 2.83 -0.67 2.31 | -0.06 0.01 -0.04 | 0.00 0.00 | 1.26 1.27", "Zn7 | 0.83 2.81 2.34 | -0.02 -0.05 -0.04 | 0.00 0.00 | 1.26 1.26", "O2 | 0.86 0.51 -3.60 | -0.01 0.00 -0.03 | 0.00 0.00 | -1.30 -1.30", "Zn8 | 4.28 0.48 -0.46 | -0.03 0.01 -0.02 | 0.00 0.00 | 1.30 1.30"]}, "curves_in_HSE06": {"columns": "x | Q in u½Å | the cell's energy in eV above its own minimum, of N_O–H_i(+3) | of N_O–H_i(+2). Brackets mark a point that the curve leaves out, as one charge's electrons are changing their state there or before it, and a dash one that wasn't obtained.", "points": ["-1.39 | -4.33 | 2.634 | –", "-1.06 | -3.30 | 1.427 | (4.098)", "-0.72 | -2.24 | 0.622 | (3.092)", "-0.37 | -1.16 | 0.156 | 2.098", "0.00 | 0.00 | 0.000 | 1.134", "0.25 | 0.78 | 0.064 | 0.641", "0.50 | 1.56 | 0.249 | 0.287", "0.75 | 2.33 | 0.537 | 0.072", "1.00 | 3.11 | 0.894 | 0.000", "1.35 | 4.20 | (1.287) | 0.145", "1.71 | 5.31 | – | 0.609", "2.06 | 6.41 | – | 1.412", "2.42 | 7.54 | – | 2.615"]}, "host_crystal": {"primitive_cell_Å": ["3.2354 0.0000 0.0000", "-1.6177 2.8020 0.0000", "0.0000 0.0000 5.2115"], "supercell_matrix": [[2, 4, -1], [1, -3, -1], [-4, -3, -1]], "nearest_image_Å": 12.4, "means_over_directions_in_r²SCAN": {"optical_permittivity": 4.36, "static_permittivity": 9.08, "mean_longitudinal_optical_phonon_meV": 70}, "masses_of_one_band_and_valley_in_HSE06": {"electron": {"density_of_states": 0.25, "harmonic_mean": 0.25}, "hole": {"density_of_states": 1.7, "harmonic_mean": 0.7}}}, "notes_on_the_results": {"notes_with_values_in_HSE06_unless_they_name_another_method": ["N_O–H_i(+3) is never the lowest charge (a negative U), by at least 0.04 eV: +4 and +1 are equal at 0.03 eV from the valence band's edge.", "N_O–H_i(+2) is never the lowest charge (a negative U), by at least 0.31 eV: +4 and +1 are equal at 0.03 eV from the valence band's edge.", "In the search for starts this pair at +3 and +2 lay above its separated parts at every Fermi level, so there it isn't bound, and would last only while they can't move.", "In r²SCAN the level lies outside the gap, so one of the two charges would give up its carrier to a band."]}, "run_times": ["HSE06 relaxation and search for lower electronic states in our DFT code, 3 runs (141 atoms): 20 to 34 s each on one H100.", "HSE06 in our DFT code: both charges' relaxations, the points of both curves, and the searches for lower electronic states (141 atoms): 149 s on one H100.", "HSE06 relaxation of the perfect supercell, and band edges in the primitive cell, in our DFT code (140 atoms): 13 s on one H200.", "HSE06 electron–phonon couplings with the band edges in our DFT code (141 atoms): 94 s on one H100.", "DD-r²SCAN in our DFT code: both charges' relaxations, the points of both curves, and the searches for lower electronic states (141 atoms): 182 s on one H100.", "DD-r²SCAN relaxation of the perfect supercell, and band edges in the primitive cell, in our DFT code (140 atoms): 17 s on one H200.", "HISS in our DFT code: both charges' relaxations, the points of both curves, and the searches for lower electronic states (141 atoms): 187 s on one H100.", "HISS relaxation of the perfect supercell, and band edges in the primitive cell, in our DFT code (140 atoms): 26 s on one H200.", "r²SCAN in our DFT code: both charges' relaxations, the points of both curves, and the searches for lower electronic states (141 atoms): 742 s on 32 vCPUs (AMD EPYC 9755).", "r²SCAN relaxation of the perfect supercell, and band edges in the primitive cell, in our DFT code (140 atoms): 12 s on 32 vCPUs (AMD EPYC)."]}